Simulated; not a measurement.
{"formula": "RbPaS3", "space_group": "Pm-3m", "property": "spin–orbit splittings at the band edges", "method": {"name": "r²SCAN with spin–orbit coupling", "program": "dft", "known_error": "In our tests on 11 semiconductors with no atom heavier than tellurium, r²SCAN's split-off energies were typically 5% under the measured ones (in Carrier and Wei, arXiv:cond-mat/0403409), while its gaps are usually too narrow, and its spin splittings have had only one test against measurement (Sakano et al., arXiv:1205.3005)."}, "notes": ["The bands, and so the gap, were made self-consistent with spin–orbit coupling, with no atom moved.", "The crystal has an inversion, which with time reversal keeps every level twofold, so no band's spins are split.", "The remaining notes are on the crystal's structure and ground state.", "Few compounds of Pa have been made, so a missing competing phase is likelier than usual.", "The gap in r²SCAN+rVV10 is typically 20 to 30% too narrow, by our tests.", "With spin–orbit coupling a gap in r²SCAN+rVV10 is usually too narrow, so it needn't be nearer the real one than the gap without."], "values": {"r²SCAN_gap_without_the_coupling_eV": 1.5, "r²SCAN_gap_with_the_coupling_eV": 1.22, "valence_top_at": "R", "conduction_bottom_at": "R", "valence_split_off_energy_eV": 0.045, "valence_spin_splitting_meV": 0, "valence_spin_splitting_coefficient_α_eV_Å": 0, "conduction_spin_splitting_meV": 0, "conduction_spin_splitting_coefficient_α_eV_Å": 0}, "structure": {"cell": {"a": 5.238}, "sites": [["Rb", "1a", 0, 0, 0], ["Pa", "1b", 0.5, 0.5, 0.5], ["S", "3c", 0, 0.5, 0.5]], "relaxed_in": "r²SCAN+rVV10", "starting_structure": "a calculated one from the Open Quantum Materials Database"}, "ground_state": {"method": "r²SCAN+rVV10", "program": "dft", "energy_above_hull_meV_per_atom": 0, "magnetic_order": "none"}, "notes_on_the_results": {"notes": ["Without the coupling, the valence edge at R is a threefold level. With it, the edge there is fourfold, counting spins, and a twofold level lies 45 meV lower, which is the split-off energy.", "Without the coupling, the conduction edge at R is a threefold level. With it, the second pair of levels there lies under 1 meV higher than the first, and the third 41 meV higher. The closest fit to one threefold level has a split-off energy of 41 meV, with the reverse of the coupling's sign in p orbitals. That doesn't count as a value, since without the coupling another level lies only 58 meV beyond it, and may be among those pairs."]}, "run_times": {"this_property": ["r²SCAN single point, 2 runs (5 atoms): 4 s (54 k-points) and 6 s (256 k-points) on 4 vCPUs (AMD EPYC).", "r²SCAN single point with band energies, 2 runs (5 atoms, 54 k-points): 4 s (bands at 9 k-points) and 6 s (bands at 36 k-points) on 4 vCPUs (AMD EPYC).", "r²SCAN+SOC single point with band energies (5 atoms, 54 k-points, with a search for the band edges over many further k-points): 6 s on 16 vCPUs (AMD EPYC).", "Together these used 2.9 vCPU-minutes."]}}